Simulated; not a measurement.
{"formula": "Mg(XeF2)2(AsF6)2", "space_group": "Pbam", "property": "effective masses", "method": {"name": "r²SCAN+rVV10 without spin–orbit coupling or phonons, as the bare bands' conductivity masses, averaged over each edge's carriers at 300 K", "program": "The DFT code and BoltzTraP2 26.3.1"}, "notes": ["A carrier's mass is the harmonic mean over directions.", "The distance to the next band is the least at one k-point, among the states within 0.1 eV of the edge.", "Spin–orbit coupling on its heavy atoms can change the masses markedly.", "Values are capped at 50 mₑ. A heavier mass is only rough, and the interpolation's noise can make it far too light.", "Coordinates of k are in the reciprocal axes of the conventional cell.", "The remaining notes are on the crystal's structure and ground state.", "The gap of a halide in r²SCAN+rVV10 is typically 25 to 35% too narrow, by our tests.", "With spin–orbit coupling a gap in r²SCAN+rVV10 is usually too narrow, so it needn't be nearer the real one than the gap without."], "caution": "Some of these results are doubtful; see the notes after them.", "structure": {"cell": {"a": 9.13, "b": 13.553, "c": 5.37}, "sites": [["Mg", "2a", 0, 0, 0], ["As", "4h", 0.2328, 0.075, 0.5], ["Xe", "4g", 0.1362, 0.3362, 0], ["F", "4g", -0.0419, 0.2569, 0], ["F", "4g", 0.1731, 0.9198, 0], ["F", "4h", 0.2421, 0.2013, 0.5], ["F", "4h", 0.2945, 0.4494, 0.5], ["F", "8i", 0.0909, 0.0851, 0.2694], ["F", "8i", 0.1388, 0.5657, 0.2681]], "relaxed_in": "r²SCAN+rVV10", "starting_structure": "a measured one from the Crystallography Open Database"}, "values": {"electron_mass_mₑ": 5.0, "electron_masses_by_direction_mₑ": {"along a": 2.9, "along b": 6.2, "along c": 11}, "electron_density_of_states_mass_mₑ": 5.9, "effective_density_of_conduction_states_at_300_K_per_cm3": 3.6e+20, "conduction_bottom_at": "Γ", "distance_to_the_next_conduction_band_eV": 0.0, "hole_mass_mₑ": 6.6, "hole_masses_by_direction_mₑ": {"along a": 2.5, "along c": 34, "along b": "over 50"}, "hole_density_of_states_mass_mₑ": 12, "effective_density_of_valence_states_at_300_K_per_cm3": 9.8e+20, "valence_top_at": "zone-boundary point k = (0, 0, 0.5)", "distance_to_the_next_valence_band_eV": 0.0}, "ground_state": {"method": "r²SCAN+rVV10", "program": "dft", "energy_above_hull_meV_per_atom": 0, "magnetic_order": "none"}, "notes_on_the_results": {"notes": ["Holes, whose edge lies at the zone-boundary point k = (0, 0, 0.5): 2.45 mₑ along a, 33.9 along c and over 75 along b, with a harmonic mean of 6.65. Their density-of-states mass, with all bands and valleys, is 11.5 mₑ. Two bands meet at the edge, to within 5 meV.", "The remaining notes are on the crystal's structure and ground state.", "The crystal's relaxation moved far from the starting structure.", "Its volume ends 8% smaller and its cell's b ends 11% shorter than in the measured structure from which it began. The calculation leaves out thermal and zero-point expansion.", "The ground state's band edges weren't searched for again with spin–orbit coupling, so its gap with that may be too wide."], "on_the_method": {"known_error": "We have no test on bands as narrow as its electrons' and holes', whose masses depend strongly on the functional, and whose real carriers often hop as small polarons."}}, "run_times": {"this_property": ["r²SCAN+rVV10 single point with band energies, 7 runs (42 atoms, 16 k-points): from 10 s (bands at 2 k-points) to 92 s (bands at 320 k-points) on 16 vCPUs (AMD EPYC), summing to 4.7 min.", "BoltzTraP2, band interpolation and Boltzmann transport (42 atoms, 12 bands, 398 irreducible k-points): 10 s on 4 vCPUs (AMD EPYC).", "Together these used 76 vCPU-minutes."]}}